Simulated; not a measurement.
{"formula": "La5Ge2C2", "space_group": "Pbam", "property": "shifts of the vibrations at Γ with pressure", "method": {"name": "harmonic modes at Γ, from force constants by displacements in r²SCAN, in cells with 2% less and more volume, with the shape and atoms relaxed, in the same magnetic order", "program": "The DFT code, with our own scripts for the modes and their slopes", "known_error": "In our only test on a metal, Sb, the slope was nearly twice the measured one, while in 14 insulators without moments, half of 62 measured slopes, all under 10 cm⁻¹ per GPa, were met within 0.4."}, "notes": ["A Grüneisen parameter is −d ln ν/d ln V, and a slope is that times the frequency over the bulk modulus, both at zero pressure and 0 K.", "Under 50 cm⁻¹ neither a Grüneisen parameter nor a slope counts as a value, since a small error in the forces can change them much.", "In our tests, two codes' Grüneisen parameters differed by up to 0.15 for lines above 170 cm⁻¹, and mostly by up to 0.4 for those from 90 to 150, and none under 90 was compared. For a line near 90 cm⁻¹ that pressure softens fast, they were −5.9 and −4.4.", "In our tests on 20 non-magnetic metals in r²SCAN, 1.5 times the k-points along each axis changed the highest line's Grüneisen parameter by 3% or less in 18, and by 10 and 14% in the other two.", "The k-points can move a metal's low modes far: in our tests a denser mesh raised one by half in one metal, and made a large imaginary one real in another.", "The remaining notes are on the crystal's structure and ground state.", "r²SCAN can give a metal moments that are too large, or that the real one lacks, and can choose the wrong order."], "caution": "Some of these results are doubtful; see the notes after them.", "structure": {"cell": {"a": 8.242, "b": 12.995, "c": 4.321}, "sites": [["La", "2a", 0, 0, 0], ["La", "4g", 0.1768, 0.289, 0], ["La", "4h", 0.1648, 0.5623, 0.5], ["Ge", "4h", 0.0417, 0.8281, 0.5], ["C", "4g", 0.0422, 0.4542, 0]], "relaxed_in": "r²SCAN", "starting_structure": "a measured one from the Crystallography Open Database"}, "values": {"highest_mode_slope_cm-1_per_GPa": 2.3, "highest_mode_gruneisen_parameter": 0.11, "least_gruneisen_parameter_of_modes_from_50_cm-1": -1.5, "modes": [{"frequency_cm-1": 31, "symmetry": "B2u", "allowed_in": "infrared", "gruneisen_parameter": null, "slope_cm-1_per_GPa": null, "kinetic_energy_and_motion": "La 93%"}, {"frequency_cm-1": 33, "symmetry": "B3u", "allowed_in": "infrared", "gruneisen_parameter": null, "slope_cm-1_per_GPa": null, "kinetic_energy_and_motion": "La 67%, Ge 17%, C 16%"}, {"frequency_cm-1": 45, "symmetry": "Ag", "allowed_in": "Raman", "gruneisen_parameter": null, "slope_cm-1_per_GPa": null, "kinetic_energy_and_motion": "La 62%, Ge 37%"}, {"frequency_cm-1": 51, "symmetry": "B2u", "allowed_in": "infrared", "gruneisen_parameter": 3.5, "slope_cm-1_per_GPa": 3.1, "kinetic_energy_and_motion": "La 75%, Ge 21%"}, {"frequency_cm-1": 55, "symmetry": "B3u", "allowed_in": "infrared", "gruneisen_parameter": -1.5, "slope_cm-1_per_GPa": -1.5, "kinetic_energy_and_motion": "La 90%"}, {"frequency_cm-1": 59, "symmetry": "B2g", "allowed_in": "Raman", "gruneisen_parameter": 1.2, "slope_cm-1_per_GPa": 1.3, "kinetic_energy_and_motion": "La 84%, Ge 16%"}, {"frequency_cm-1": 60, "symmetry": "B3u", "allowed_in": "infrared", "gruneisen_parameter": 1.6, "slope_cm-1_per_GPa": 1.7, "kinetic_energy_and_motion": "La 88%"}, {"frequency_cm-1": 61, "symmetry": "Au", "allowed_in": "neither Raman nor infrared", "gruneisen_parameter": 1.0, "slope_cm-1_per_GPa": 1.0, "kinetic_energy_and_motion": "La 90%"}, {"frequency_cm-1": 71, "symmetry": "B2u", "allowed_in": "infrared", "gruneisen_parameter": -0.1, "slope_cm-1_per_GPa": -0.2, "kinetic_energy_and_motion": "La 91%"}, {"frequency_cm-1": 77, "symmetry": "B1g", "allowed_in": "Raman", "gruneisen_parameter": 1.6, "slope_cm-1_per_GPa": 2.2, "kinetic_energy_and_motion": "La 99%"}, {"frequency_cm-1": 79, "symmetry": "B3u", "allowed_in": "infrared", "gruneisen_parameter": 1.0, "slope_cm-1_per_GPa": 1.4, "kinetic_energy_and_motion": "La 66%, Ge 33%"}, {"frequency_cm-1": 80, "symmetry": "Au", "allowed_in": "neither Raman nor infrared", "gruneisen_parameter": 2.0, "slope_cm-1_per_GPa": 2.7, "kinetic_energy_and_motion": "La 90%"}, {"frequency_cm-1": 85, "symmetry": "B3g", "allowed_in": "Raman", "gruneisen_parameter": 1.9, "slope_cm-1_per_GPa": 2.8, "kinetic_energy_and_motion": "La 100%"}, {"frequency_cm-1": 86, "symmetry": "Ag", "allowed_in": "Raman", "gruneisen_parameter": 1.3, "slope_cm-1_per_GPa": 1.9, "kinetic_energy_and_motion": "La 94%"}, {"frequency_cm-1": 88, "symmetry": "B3g", "allowed_in": "Raman", "gruneisen_parameter": 1.9, "slope_cm-1_per_GPa": 3.0, "kinetic_energy_and_motion": "La 100%"}, {"frequency_cm-1": 89, "symmetry": "B2g", "allowed_in": "Raman", "gruneisen_parameter": 1.9, "slope_cm-1_per_GPa": 3.0, "kinetic_energy_and_motion": "La 98%"}, {"frequency_cm-1": 90, "symmetry": "B1u", "allowed_in": "infrared", "gruneisen_parameter": 1.0, "slope_cm-1_per_GPa": 1.6, "kinetic_energy_and_motion": "La 85%"}, {"frequency_cm-1": 90, "symmetry": "B1u", "allowed_in": "infrared", "gruneisen_parameter": 1.3, "slope_cm-1_per_GPa": 2.0, "kinetic_energy_and_motion": "La 98%"}, {"frequency_cm-1": 91, "symmetry": "Au", "allowed_in": "neither Raman nor infrared", "gruneisen_parameter": 1.2, "slope_cm-1_per_GPa": 1.9, "kinetic_energy_and_motion": "La 94%"}, {"frequency_cm-1": 105, "symmetry": "B1g", "allowed_in": "Raman", "gruneisen_parameter": 1.4, "slope_cm-1_per_GPa": 2.5, "kinetic_energy_and_motion": "La 67%, Ge 33%"}, {"frequency_cm-1": 111, "symmetry": "B3u", "allowed_in": "infrared", "gruneisen_parameter": 1.2, "slope_cm-1_per_GPa": 2.4, "kinetic_energy_and_motion": "La 91%"}, {"frequency_cm-1": 113, "symmetry": "B2u", "allowed_in": "infrared", "gruneisen_parameter": 2.7, "slope_cm-1_per_GPa": 5.3, "kinetic_energy_and_motion": "La 71%, Ge 22%"}, {"frequency_cm-1": 124, "symmetry": "B2u", "allowed_in": "infrared", "gruneisen_parameter": 1.6, "slope_cm-1_per_GPa": 3.6, "kinetic_energy_and_motion": "La 78%, Ge 15%"}, {"frequency_cm-1": 128, "symmetry": "Ag", "allowed_in": "Raman", "gruneisen_parameter": 1.3, "slope_cm-1_per_GPa": 2.8, "kinetic_energy_and_motion": "La 93%"}, {"frequency_cm-1": 131, "symmetry": "Ag", "allowed_in": "Raman", "gruneisen_parameter": 1.6, "slope_cm-1_per_GPa": 3.6, "kinetic_energy_and_motion": "Ge 70%, La 30%"}, {"frequency_cm-1": 134, "symmetry": "B2u", "allowed_in": "infrared", "gruneisen_parameter": 1.5, "slope_cm-1_per_GPa": 3.5, "kinetic_energy_and_motion": "Ge 61%, La 38%"}, {"frequency_cm-1": 136, "symmetry": "B1g", "allowed_in": "Raman", "gruneisen_parameter": 1.7, "slope_cm-1_per_GPa": 4.2, "kinetic_energy_and_motion": "Ge 93%"}, {"frequency_cm-1": 137, "symmetry": "B3g", "allowed_in": "Raman", "gruneisen_parameter": 2.0, "slope_cm-1_per_GPa": 4.9, "kinetic_energy_and_motion": "Ge 100%"}, {"frequency_cm-1": 138, "symmetry": "B3u", "allowed_in": "infrared", "gruneisen_parameter": 2.4, "slope_cm-1_per_GPa": 5.8, "kinetic_energy_and_motion": "Ge 51%, La 49%"}, {"frequency_cm-1": 139, "symmetry": "Ag", "allowed_in": "Raman", "gruneisen_parameter": 1.9, "slope_cm-1_per_GPa": 4.5, "kinetic_energy_and_motion": "Ge 78%, La 21%"}, {"frequency_cm-1": 139, "symmetry": "B1u", "allowed_in": "infrared", "gruneisen_parameter": 2.6, "slope_cm-1_per_GPa": 6.3, "kinetic_energy_and_motion": "Ge 70%, La 30%"}, {"frequency_cm-1": 140, "symmetry": "Au", "allowed_in": "neither Raman nor infrared", "gruneisen_parameter": 2.2, "slope_cm-1_per_GPa": 5.4, "kinetic_energy_and_motion": "Ge 81%, La 19%"}, {"frequency_cm-1": 141, "symmetry": "B1g", "allowed_in": "Raman", "gruneisen_parameter": 1.7, "slope_cm-1_per_GPa": 4.3, "kinetic_energy_and_motion": "La 64%, Ge 36%"}, {"frequency_cm-1": 141, "symmetry": "B2u", "allowed_in": "infrared", "gruneisen_parameter": 1.8, "slope_cm-1_per_GPa": 4.4, "kinetic_energy_and_motion": "Ge 58%, La 40%"}, {"frequency_cm-1": 142, "symmetry": "B2g", "allowed_in": "Raman", "gruneisen_parameter": 2.2, "slope_cm-1_per_GPa": 5.4, "kinetic_energy_and_motion": "Ge 82%, La 18%"}, {"frequency_cm-1": 142, "symmetry": "B1g", "allowed_in": "Raman", "gruneisen_parameter": 1.4, "slope_cm-1_per_GPa": 3.4, "kinetic_energy_and_motion": "La 81%, Ge 19%"}, {"frequency_cm-1": 144, "symmetry": "B3u", "allowed_in": "infrared", "gruneisen_parameter": 1.4, "slope_cm-1_per_GPa": 3.7, "kinetic_energy_and_motion": "Ge 57%, La 43%"}, {"frequency_cm-1": 152, "symmetry": "B1g", "allowed_in": "Raman", "gruneisen_parameter": 1.0, "slope_cm-1_per_GPa": 2.7, "kinetic_energy_and_motion": "La 81%, Ge 19%"}, {"frequency_cm-1": 154, "symmetry": "Ag", "allowed_in": "Raman", "gruneisen_parameter": 1.1, "slope_cm-1_per_GPa": 3.0, "kinetic_energy_and_motion": "La 99%"}, {"frequency_cm-1": 163, "symmetry": "B3u", "allowed_in": "infrared", "gruneisen_parameter": 2.2, "slope_cm-1_per_GPa": 6.3, "kinetic_energy_and_motion": "C 80%, La 19%; shifts C₂ groups"}, {"frequency_cm-1": 182, "symmetry": "B2u", "allowed_in": "infrared", "gruneisen_parameter": 1.44, "slope_cm-1_per_GPa": 4.6, "kinetic_energy_and_motion": "C 71%, La 28%; shifts C₂ groups"}, {"frequency_cm-1": 319, "symmetry": "B1u", "allowed_in": "infrared", "gruneisen_parameter": 1.23, "slope_cm-1_per_GPa": 6.9, "kinetic_energy_and_motion": "C 93%; shifts C₂ groups"}, {"frequency_cm-1": 322, "symmetry": "Au", "allowed_in": "neither Raman nor infrared", "gruneisen_parameter": 1.24, "slope_cm-1_per_GPa": 7.0, "kinetic_energy_and_motion": "C 93%; shifts C₂ groups"}, {"frequency_cm-1": 341, "symmetry": "Ag", "allowed_in": "Raman", "gruneisen_parameter": 0.75, "slope_cm-1_per_GPa": 4.5, "kinetic_energy_and_motion": "C 99%; turns C₂ groups"}, {"frequency_cm-1": 355, "symmetry": "B1g", "allowed_in": "Raman", "gruneisen_parameter": 0.84, "slope_cm-1_per_GPa": 5.2, "kinetic_energy_and_motion": "C 99%; turns C₂ groups"}, {"frequency_cm-1": 451, "symmetry": "B3g", "allowed_in": "Raman", "gruneisen_parameter": 0.61, "slope_cm-1_per_GPa": 4.8, "kinetic_energy_and_motion": "C 100%; turns C₂ groups"}, {"frequency_cm-1": 456, "symmetry": "B2g", "allowed_in": "Raman", "gruneisen_parameter": 0.63, "slope_cm-1_per_GPa": 5.1, "kinetic_energy_and_motion": "C 100%; turns C₂ groups"}, {"frequency_cm-1": 461, "symmetry": "B3u", "allowed_in": "infrared", "gruneisen_parameter": 0.68, "slope_cm-1_per_GPa": 5.5, "kinetic_energy_and_motion": "C 94%; shifts C₂ groups"}, {"frequency_cm-1": 463, "symmetry": "B2u", "allowed_in": "infrared", "gruneisen_parameter": 0.6, "slope_cm-1_per_GPa": 4.8, "kinetic_energy_and_motion": "C 94%; shifts C₂ groups"}, {"frequency_cm-1": 1230, "symmetry": "Ag", "allowed_in": "Raman", "gruneisen_parameter": 0.12, "slope_cm-1_per_GPa": 2.7, "kinetic_energy_and_motion": "C 100%; stretches C–C"}, {"frequency_cm-1": 1233, "symmetry": "B1g", "allowed_in": "Raman", "gruneisen_parameter": 0.11, "slope_cm-1_per_GPa": 2.3, "kinetic_energy_and_motion": "C 100%; stretches C–C"}], "bulk_modulus_GPa": 57, "percent_change_of_axes_for_1_percent_of_volume": {"a": 0.47, "b": 0.34, "c": 0.19}}, "ground_state": {"method": "r²SCAN", "program": "dft", "energy_above_hull_meV_per_atom": 0, "magnetic_order": "antiferromagnetic"}, "notes_on_the_results": {"notes": ["If it's really a metal, free electrons largely hide the infrared lines.", "A separate calculation of its harmonic spectrum, by frozen waves, found no imaginary mode at its own wavevectors.", "The remaining notes are on the crystal's structure and ground state.", "Its volume ends 6% smaller and its cell's a ends 7% shorter than in the measured structure from which it began, which is beyond the usual error."]}, "run_times": {"this_property": ["r²SCAN relaxation in a fixed cell, 6 runs (18 atoms, 210 k-points, spin-polarised): from 84 s (2 steps) to 3.1 min (5 steps) on 16 vCPUs (AMD EPYC), summing to 15 min.", "r²SCAN finite-difference Γ-point phonons with their ground state, 3 runs (18 atoms, 210 k-points, spin-polarised): 57 to 82 min each on 16 vCPUs (Intel Xeon), summing to 3.6 h.", "Together these used 61 vCPU-hours."]}}